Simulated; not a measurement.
{"formula": "ZnInGaTe3S", "space_group": "P1", "property": "surface energy and band edges", "of": {"face": "(1 -1 0)", "terminations": ["ZnInTeS, with GaTe at 1.99 Å beneath it as cut", "Te, with GaTe at 0.23 Å beneath it as cut"]}, "method": {"name": "r²SCAN+rVV10 on a slab", "program": "dft"}, "notes": ["The cut breaks 2.1 Ga–Te (2.63 Å), 2.1 In–Te (2.78 Å) and 2.1 Zn–Te (2.64 Å) bonds per nm², for the two new faces together.", "The slab's two sides differ, so its energy and stress are their means, and any pair of numbers is in the order of the terminations.", "The slab is bare and stoichiometric. A learned potential (PET-OMat) chose its cut.", "The values leave out spin–orbit coupling.", "The remaining notes are on the crystal's structure and ground state.", "The gap in r²SCAN+rVV10 is typically 20 to 30% too narrow, by our tests.", "With spin–orbit coupling a gap in r²SCAN+rVV10 is usually too narrow, so it needn't be nearer the real one than the gap without."], "caution": "Some of these results are doubtful; see the notes after them.", "structure": {"cell": {"a": 5.995, "b": 6.001, "c": 7.109, "alpha": 113.42, "beta": 114.85, "gamma": 91.76}, "sites": [["Zn", "1a", 0, 0, 0], ["In", "1a", 0.4643, 0.4659, 0.9935], ["Ga", "1a", 0.6971, 0.2379, 0.473], ["Te", "1a", 0.0894, 0.6189, 0.7099], ["Te", "1a", 0.581, 0.062, 0.7119], ["Te", "1a", 0.8795, 0.8778, 0.2706], ["S", "1a", 0.3517, 0.3422, 0.2478]], "relaxed_in": "r²SCAN+rVV10", "starting_structure": "a calculated one from the Open Quantum Materials Database", "slab": {"atoms": 42, "thickness_A": 25.8, "surface_cell": {"a": 7.11, "b": 7.11, "gamma": 108.1}}}, "values": {"mean_surface_energy_J_per_m2": null, "ionisation_energy_eV": null, "electron_affinity_eV": null}, "ground_state": {"method": "r²SCAN+rVV10", "program": "dft", "energy_above_hull_meV_per_atom": 39, "magnetic_order": "none"}, "notes_on_the_results": {"notes": ["As cut, the slab has an electric field inside, from a polar cut or from charge that passes between its sides, and it wasn't relaxed. Another termination of this face needn't have one. Such a field tilts a slab's levels, and makes its energy depend on its thickness. So its figures are unreliable, and none is given as a value."], "on_the_method": {"known_error": "None applies, since it gives no value."}}, "run_times": {"this_property": ["The learned potential PET-OMat, first guess at the structure, which DFT may not use (7 atoms): 13 s on 4 vCPUs (Intel Xeon).", "The learned potential PET-OMat, screening and relaxations of candidate slabs, 6 runs (at most 128 atoms): from 55 s (1 face) to 3.3 min (13 faces) on 16 vCPUs (AMD EPYC), summing to 9.3 min.", "r²SCAN+rVV10 single point, 36 runs: from 8 s (14 atoms, 40 k-points) to 3.8 min (56 atoms, 50 k-points, cell with vacuum) on 16 vCPUs (AMD EPYC), summing to 38 min.", "r²SCAN+rVV10 single point, 5 runs (7 atoms): from 10 s to 15 s (both of those: 60 k-points) on 4 vCPUs, summing to 61 s.", "r²SCAN+rVV10 relaxation in a fixed cell, 2 runs (6 k-points, cell with vacuum): 52 s (42 atoms, 7 steps) and 1.7 min (56 atoms, 9 steps) on 16 vCPUs (AMD EPYC).", "r²SCAN+rVV10 single point with band energies (56 atoms, 8 k-points, bands at 17 k-points, cell with vacuum): 1.9 min on 16 vCPUs (AMD EPYC).", "r²SCAN+rVV10 single point with band energies, 2 runs (7 atoms, bands at 1 k-point): 12 s (45 k-points) and 21 s (100 k-points) on 4 vCPUs (AMD EPYC).", "HSE06 single point with band energies (7 atoms, 100 k-points, bands at 4 k-points): 26 s on 16 vCPUs (AMD EPYC).", "HSE06 single point (42 atoms, 4 k-points, cell with vacuum): 1.9 min on 16 vCPUs (AMD EPYC).", "Together these used 15 vCPU-hours.", "These runs were for 11 cuts of its faces together."]}}